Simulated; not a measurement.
{"formula": "TiV7", "space_group": "R-3m", "property": "orbital make-up of the electronic states", "method": {"name": "r²SCAN, with Löwdin's projections of the states", "program": "our DFT code", "known_error": "In our tests on 61 crystals, our DFT code and VASP agreed within 0.05 eV on a centre and 1 point on a share nine times in ten, but another choice of orbitals often changes a share by 10 to 60% of itself, and typically moves a centre by 0.1 eV, or by 0.3 for an early metal's d and 0.7 for a metal's p."}, "notes": ["Our DFT code projects the states on free atoms' orbitals, made orthogonal by Löwdin's method, and our own script averages over energy, so counts and shares are approximate.", "A shell's centre is the mean energy of the middle 80% of its filled states, over all its element's atoms, and its marks are the means around their 10% and 90% points. Its count includes its share of the bonds, so a formally empty shell has one too.", "Energies are from the Fermi level, and states are counted down to −17 eV. A shell may have gaps between its marks, so its centre is a mean and needn't be a level. Weight in a distant band can pull a mark far out, and the centre too.", "Densities of states are of both spins, and are converged to about 5%, except beside narrow peaks and in dips. Those at the Fermi level are averaged over about 0.1 eV, so beside a steep edge they take in its tail.", "The rest of the states lies in shells that aren't named, such as most elements' outer s, or in no orbital, as between the atoms. Most metals' empty p shells aren't projected on, so their neighbours' counts and shares take in part of that weight.", "The remaining notes are on the crystal's structure and ground state.", "r²SCAN can give a metal moments that are too large, or that the real one lacks, and can choose the wrong order."], "caution": "The crystal's structure or ground state is in some doubt; see the notes after the results.", "structure": {"cell": {"a": 8.591, "c": 10.581}, "sites": [["Ti", "6c", 0, 0, 0.1286], ["V", "6c", 0, 0, 0.3793], ["V", "18h", 0.1634, 0.8366, 0.4565], ["V", "18h", 0.1638, 0.8362, 0.7071]], "relaxed_in": "r²SCAN", "starting_structure": "a calculated one from the Alexandria database"}, "values": {"filled_shells": {"Ti 3d": {"electrons_per_atom": 3.0, "centre_eV": -1.43, "lower_mark_eV": -3.0, "upper_mark_eV": -0.2}, "V 3d": {"electrons_per_atom": 4.0, "centre_eV": -1.5, "lower_mark_eV": -2.9, "upper_mark_eV": -0.3}}, "states_at_the_fermi_level_per_eV_per_atom": 1.36, "mean_states_per_eV_per_atom_in_ranges_from_the_fermi_level": {"−1.5 to 0 eV": 1.6, "−0.3 to 0 eV": 1.54, "0 to 0.3 eV": 1.31, "0 to 1.5 eV": 0.87}, "shares_at_the_fermi_level_percent": {"V 3d": 76, "Ti 3d": 11, "the rest": 13}, "states_at_the_fermi_level_per_eV_per_atom_of_its_element": {"Ti 3d": 1.18, "V 3d": 1.18}}, "ground_state": {"method": "r²SCAN", "program": "our DFT code", "energy_above_hull_meV_per_atom": 28, "magnetic_order": "antiferromagnetic", "kind_of_order_is_decided_in_this_method": false}, "notes_on_the_results": {"notes": ["Within 1.5 eV of the Fermi level the density of states, per eV and atom and averaged over about 0.1 eV, is highest (2.37) at −1.40 eV. It stays above half of that from −1.63 to −0.78 eV, which reaches beyond those 1.5 eV. Within 1.5 eV of the Fermi level it is lowest (0.40) at +0.90 eV.", "The remaining notes are on the crystal's structure and ground state.", "The magnetic order is undecided, since the lowest states are too close to rank with confidence."]}, "run_times": {"this_property": ["Our DFT code, r²SCAN single point with density of states (16 atoms, 6×6×6 k-mesh, 11×11×11 k-mesh for the density of states, spin-polarised): 2.9 min on 16 vCPUs (AMD EPYC)."]}}